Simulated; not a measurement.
{"formula": "Ca6Pd5Sn", "space_group": "Immm", "property": "Bader charges", "method": {"name": "r²SCAN, with Bader's analysis of the density", "program": "our DFT code", "known_error": "In our tests on over 100 crystals, our DFT code's and VASP's mean charges of an element differed by 0.01 e in the median, and by about 0.3 e at most, in perchlorates, where our DFT code's match a calculation with all the electrons."}, "notes": ["Sites are numbered by element in the order of the structure's list, and are given only where an element's atoms differ by 0.05 e or more.", "A Bader charge is not an oxidation state: in a salt it's usually smaller, and in an alloy it also counts how the atoms share the space.", "Our own script averages the atoms' charges, and gives any maximum of the density on a bond between two like atoms of a non-metal or metalloid to those atoms.", "Electrons between the atoms, as in an electride, count as an atom's unless the density has a maximum there.", "The values leave out spin–orbit coupling."], "structure": {"cell": {"a": 5.056, "b": 7.116, "c": 15.05}, "sites": [["Ca", "4g", 0, 0.2349, 0], ["Ca", "8l", 0, 0.2572, 0.3277], ["Pd", "2b", 0, 0.5, 0.5], ["Pd", "4i", 0, 0, 0.1679], ["Pd", "4j", 0.5, 0, 0.3419], ["Sn", "2c", 0.5, 0.5, 0]], "relaxed_in": "r²SCAN", "starting_structure": "a calculated one from the Alexandria database"}, "values": {"mean_charges_e": {"Ca": 1.33, "Pd": -1.35, "Sn": -1.23}, "charges_of_unlike_sites_e": {"Pd1": -1.33, "Pd2": -1.4, "Pd3": -1.32}, "mean_basin_volumes_Å3": {"Ca": 13.8, "Pd": 30.6, "Sn": 35.2}}, "ground_state": {"method": "r²SCAN", "program": "our DFT code", "energy_above_hull_meV_per_atom": 72, "magnetic_order": "none"}, "run_times": {"this_property": ["Our DFT code, r²SCAN single point with Bader charges (12 atoms, 320 k-points): 36 s on 4 vCPUs (AMD EPYC)."]}}